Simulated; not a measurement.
{"film": "amorphous In–Ga–Zn oxide (In:Ga:Zn = 2:3:1)", "defect": "one added O", "series": "Added O atoms in amorphous In–Ga–Zn oxide (In:Ga:Zn = 2:3:1), from site to site", "method": "Plane-wave PAW DFT in our DFT code, at the one k-point (¼, ¼, ¼) and at the film's own fixed lattice. r²SCAN found the structures, with the middle of a smooth cutoff at 330 eV in the searches and then at 540 eV. HSE06, DD-PBE0 and HISS are single points at those structures, at 510 eV. DD-PBE0 has 1/ε∞ = 0.282 of exact exchange, by the film's calculated ε∞, and HISS is a double range-separated hybrid. An even number of electrons was relaxed without spin, and then tested for a lower magnetic state in r²SCAN, but in the hybrids only at a peroxide's saddles with a narrow gap. \"HSE06, relaxed\" is no single point, but has each structure converged again in HSE06. At each charge DFT relaxed starting structures about the site. Where a first round of those gave a form of the wanted sort, with an even number of electrons, a learned potential proposed more. The lowest form of that sort was taken, which needn't be the lowest in the cell. Where hops were searched, it then settled, step by step, into any lower minimum that it reaches with its charge kept, either over less than 0.2 eV or, if that minimum is no hop away, by a way no higher than its lowest hop. The film wasn't annealed about it. At −2 the added O is an oxide ion like the rest, and is taken to be the one that is left over when all O are matched to the perfect film's sites by the least movement. At 0 two O are bonded, as a peroxide. The first starts lay within about 3.5 Å of the chosen O, and were followed wherever they relaxed to. The charge −1, which has one hole within 4.2 Å of the added O, was searched from their forms. A single hole counts as trapped if two atoms have at least 0.45 of its spin in r²SCAN, by Hirshfeld's moments. r²SCAN tends to spread a hole, and to distort the film too little about it. It may find none where a hybrid would, and the hybrids' single points may bind one too weakly. That, or a missed form, would make the correlation energy U too low. So a hole was also relaxed in HSE06 directly, with the metals pushed back from one O near the defect, and the spin set there. It began from r²SCAN's lowest minimum, or from the form with no hole, and r²SCAN's starts may include its result. In \"HSE06, relaxed\", levels and comparisons between sites take the lower of the two forms, unless that hole went over 4.2 Å away. Where it's over 0.1 eV the lower, those comparisons leave out the other methods' values that involve this charge, as a film's means always do. They leave out those values in every method where HSE06's hole didn't stay at the defect, and r²SCAN's lies over 0.2 eV above one that spread or went elsewhere. A formation energy has the Fermi level at the same method's conduction edge, counts O from ½O₂ at rest, and has Kumagai and Oba's correction for a charge's images. A level (q/q′) is the Fermi level at which those charges' lowest forms tie. Unless they say otherwise, levels are counted from the same method's conduction edge in the perfect cell, with its atoms at rest, so a positive one is in the band. The valence edge is that cell's highest filled level, and a level under it means that the holes would rather be in the band. Two charges' forms may lie at different places, and what is calculated from both then includes the energy of that move. The edges are from a 2×2×2 mesh through Γ. Electrons that spread over more than a quarter of the atoms are the band's, and give no value. Atoms' charges and spins, lengths and harmonic wavenumbers are r²SCAN's, the last with all but the defect's own atoms held. A free energy adds the ideal gases, those atoms' modes and an O₂'s spin states, less the chosen O's three modes for each O of the film that those atoms include or replace, and no other change in the film's vibrations or edges. To see whether the glass itself had relaxed, each of r²SCAN's forms was undone and relaxed, which can miss a gain. A form one hop away wasn't, and may include one. It's the end of a hop that was recorded, and others may end lower. In, Ga and Zn count as bonded to O, F or N within 2.65, 2.35 and 2.5 Å, and to Cl within 0.35 more. Two anions are bonded within 2.1 Å, or 2.3 with Cl. A metal's count of O leaves out an added O₂. Its bond to O is broken or made if it passes that length by 0.15 Å on both sides. Coordinates are in Å from the middle of the defect's anions, or from the O that has most of a lone hole, as are a form's distances to the chosen site and to other forms. The film's change leaves out any atom that is added or taken out, with its bonds.", "film's_making": "The film is modelled by 8 cubic, periodic and stoichiometric cells of 174 atoms, with no surface and no hydrogen of their own. A learned potential cooled each from a melt, at 10 K/ps from 1,900 to 700 K, at no pressure. r²SCAN relaxed the cells to zero pressure, though a cube keeps a shear stress of about 1 GPa, and aged them: it put a vacancy (neutral, and +2) or a proton at each O, or a hydride beside each metal atom, relaxed, undid that and relaxed again, and kept any form that was over 0.04 eV lower with no O–O or metal–metal bond. A wider search can still find lower ones. A sputtered or ALD film isn't made so, and its structure may differ.", "known_errors": "At 30 sites of ten such defects in three compositions, r²SCAN's search was repeated with up to twice the starts and other random shakes. Of their 55 forms, 51 kept their energy within 0.05 eV. The other four differed by 0.3 to 0.5 eV (20 to 35% of r²SCAN's mean gap), two each way, so a search can miss a lower form. In cells four times as large, relaxed again in r²SCAN at the lower cutoff and with no new search, 55 formation energies moved by 0.13 eV, and 39 levels by 0.12 (root mean squares; both about 9% of that gap). Those of charged added O, of two holes and of two trapped electrons moved by up to 0.5. At the same structures, 16 r²SCAN levels differed in VASP by 0.04 eV, and 47 formation energies by 0.08 (root mean squares; 3 and 6% of that gap). From each method's conduction edge, 27 two-electron levels of added O, and of N, F or Cl in an O's place, lay on average 0.60 eV higher in r²SCAN than in the RPA with G₀W₀'s edge, and 0.42 higher in HSE06 (20 and 14% of G₀W₀'s gap). DD-PBE0's and HISS's differed from the RPA's by 2 and 4% of it (root mean squares).", "lab_check": "No energy or level of this defect in an amorphous film was compared with a measurement, so those and their trends with composition are unchecked. We found no sound measured energy of a peroxide of In, Ga or Zn. In crystals, the enthalpies of making Li₂O₂, SrO₂ and BaO₂ from their metals' oxides and O₂ were compared with measured ones, at 298 K and with r²SCAN's harmonic modes. HSE06's were too high by 0.29 eV for each added O (a root mean square; 49% of their size), which misses our bar of 0.2 eV, DD-PBE0's by 49%, HISS's by 41% and r²SCAN's by 27%. HSE06's changes between metals were off by 17% of the measured changes, within our bar of 50%. HSE06's gap of amorphous InGaZnO₄ is 21% under measured ones, and DD-PBE0's and HISS's are 8 to 9% over.", "cell": {"atoms": "In24 Ga36 Zn12 O102", "side_Å": 13.04, "film's_density_g/cm³": 5.81}, "site": "cell 4, site 168, an O that was chosen at random, apart from its cell's others", "cell's_gap_eV": {"r²SCAN": 1.7, "HSE06": 2.83, "DD-PBE0": 3.84, "HISS": 3.78, "HSE06, relaxed": 2.9}, "calculated_static_permittivity_in_the_correction": 12.9, "charges": [{"charge": "0", "starting_structures": "42", "it_is": "a peroxide ion", "bonds": ["O–O at 1.500 Å"], "its_anions": [{"atom": "O", "its_metals_(and_how_many_O_each_has)": "Ga at 1.97 Å (4 O), In at 2.33 Å (5 O), In at 2.57 Å (6 O)", "Bader_charge_e": -0.75}, {"atom": "O", "its_metals_(and_how_many_O_each_has)": "In at 2.28 Å (6 O), In at 2.43 Å (6 O)", "Bader_charge_e": -0.68}], "from_the_chosen_site_Å": 3.03, "film's_change": {"furthest_move": "O by 0.94 Å", "move_over_0.5_Å": "4 O and 2 In", "bonds_broken": "1 Ga–O", "bonds_made": "2 In–O and 1 Ga–O"}, "atoms_within_3.5_Å_xyz": "O 0.42 0.61 -0.14; O -0.42 -0.61 0.14; Ga 1.84 -0.23 -1.21; In -1.28 2.11 -0.70; In -1.70 -0.54 2.03; O 0.15 0.33 2.68; O 2.27 -1.56 -0.05; In 0.88 -2.38 1.17; In 1.08 2.07 1.86; O -2.12 0.85 -2.02; O 1.22 -0.44 -2.87; Ga -2.61 -0.86 -1.60; O -0.28 3.21 0.64; O -2.51 1.34 1.81; O -3.26 -1.06 0.19; O -0.95 -2.54 2.19", "its_own_atoms'_wavenumbers_cm⁻¹": [838, 467, 361, 331, 246, 213], "formation_energy_eV": {"r²SCAN": 0.57, "HSE06": 0.92, "DD-PBE0": 0.94, "HISS": 1.01, "HSE06, relaxed": 0.91}, "to_add_for_a_free_energy_eV": {"against": "0.2 bar of O₂", "100 °C": 0.36}}, {"charge": "−1", "starting_structures": "9, of which 6 spread the hole over many atoms", "its_anions": [{"atom": "O", "its_metals_(and_how_many_O_each_has)": "In at 2.23 Å (6 O), In at 2.45 Å (6 O), In at 2.50 Å (5 O)", "Bader_charge_e": -0.82, "spin": 0.8}], "atoms_with_at_least_0.1_of_the_hole's_spin": [{"atom": "O", "its_metals_(and_how_many_O_each_has)": "In at 2.23 Å (6 O), In at 2.45 Å (6 O), In at 2.50 Å (5 O)", "Bader_charge_e": -0.82, "spin": 0.8, "is_the_defect's_own_atom": true}, {"atom": "O", "its_metals_(and_how_many_O_each_has)": "Ga at 1.88 Å (4 O), In at 2.22 Å (6 O), In at 2.23 Å (6 O)", "Bader_charge_e": -1.27, "spin": 0.1, "from_the_first_Å": 2.5, "is_the_defect's_own_atom": false}], "from_the_chosen_site_Å": 3.02, "film's_change": {"furthest_move": "O by 0.84 Å", "move_over_0.5_Å": "3 O and 1 In", "bonds_broken": "1 In–O and 1 Ga–O", "bonds_made": "2 In–O"}, "atoms_within_3.5_Å_xyz": "O 0.00 0.00 0.00; In -1.30 -0.11 1.80; In 1.33 -1.82 0.97; In -0.09 2.24 -1.12; O 0.70 0.72 2.29; O 1.93 1.91 -0.66; Ga -2.21 -0.31 -1.80; O -2.83 -0.61 0.01; Ga 2.51 0.30 -1.41; O -0.48 -2.08 1.99; O 2.79 -1.03 -0.22; O -1.76 1.45 -1.96; O -1.04 -1.41 -2.59; O 0.41 -3.17 -0.50; O -2.22 1.72 1.85; In 1.69 2.54 1.48; O 1.65 0.12 -2.98", "formation_energy_eV": {"r²SCAN": -0.21, "HSE06": 0.04, "DD-PBE0": -0.43, "HISS": -0.51, "HSE06, relaxed": 0.0}, "of_which_the_images'_correction_in_r²SCAN_eV": 0.12, "the_hole_as_it_relaxed_in_HSE06_directly,_with_that_method's_lengths_and_spins": {"its_anions": [{"atom": "O", "its_metals_(and_how_many_O_each_has)": "In at 2.21 Å (6 O), In at 2.34 Å (6 O)", "spin": 0.86}], "atoms_with_at_least_0.1_of_the_hole's_spin": [{"atom": "O", "its_metals_(and_how_many_O_each_has)": "In at 2.21 Å (6 O), In at 2.34 Å (6 O)", "spin": 0.86, "is_the_defect's_own_atom": true}], "from_the_chosen_site_Å": 3.12, "from_the_other_charges'_forms_Å": {"0": 0.9, "−2": 0.8}, "film's_change": {"furthest_move": "O by 0.86 Å", "move_over_0.5_Å": "2 O and 1 In", "bonds_broken": "1 In–O and 1 Ga–O", "bonds_made": "1 In–O"}, "formation_energy_eV": {"HSE06, relaxed": 0.0}}}, {"charge": "−2", "starting_structures": "39", "it_is": "an oxide ion", "its_anions": [{"atom": "O", "its_metals_(and_how_many_O_each_has)": "Ga at 1.96 Å (5 O), In at 2.14 Å (6 O), In at 2.14 Å (5 O)", "Bader_charge_e": -1.31}], "from_the_chosen_site_Å": 2.33, "film's_change": {"furthest_move": "O by 0.85 Å", "move_over_0.5_Å": "2 O", "bonds_made": "1 In–O and 1 Ga–O"}, "atoms_within_3.5_Å_xyz": "O 0.00 0.00 0.00; Ga -1.39 -0.49 -1.30; In -0.68 -0.41 1.98; In 0.40 1.95 -0.79; O -2.38 -0.92 0.41; O -1.12 1.25 -2.06; O 1.25 0.40 2.59; O -0.53 -1.71 -2.35; O 2.48 1.63 -0.37; O 0.14 -2.41 2.11; Ga 3.04 0.02 -1.11; In 1.98 -2.35 1.22; O -1.82 1.29 2.47; O 0.61 3.22 0.84; Zn -3.11 0.92 0.99; O 2.21 -0.16 -2.71", "its_own_atoms'_wavenumbers_cm⁻¹": [535, 471, 290], "highest_filled_Kohn–Sham_level,_where_it's_over_the_valence_edge_and_lies_at_the_defect,_from_the_conduction_edge_eV": {"r²SCAN": -1.14, "HSE06": -2.27, "DD-PBE0": -3.29, "HISS": -3.23, "HSE06, relaxed": -2.34}, "formation_energy_eV": {"r²SCAN": -1.45, "HSE06": -1.47, "DD-PBE0": -2.33, "HISS": -2.27, "HSE06, relaxed": -1.55}, "of_which_the_images'_correction_in_r²SCAN_eV": 0.4, "to_add_for_a_free_energy_eV": {"against": "0.2 bar of O₂", "100 °C": 0.39}}], "between_the_charges'_forms_in_r²SCAN_Å": {"0 and −1": 0.7, "0 and −2": 1.1, "−1 and −2": 0.7}, "levels_from_the_conduction_edge_eV": {"(0/−2)": {"r²SCAN": -1.01, "HSE06": -1.19, "DD-PBE0": -1.63, "HISS": -1.64, "HSE06, relaxed": -1.23}, "(0/−1)": {"r²SCAN": -0.78, "HSE06": -0.88, "DD-PBE0": -1.37, "HISS": -1.52, "HSE06, relaxed": -0.92}, "(−1/−2)": {"r²SCAN": -1.24, "HSE06": -1.51, "DD-PBE0": -1.9, "HISS": -1.77, "HSE06, relaxed": -1.55}}, "those_levels_over_the_valence_edge_eV": {"(0/−2)": {"r²SCAN": 0.69, "HSE06": 1.64, "DD-PBE0": 2.21, "HISS": 2.14, "HSE06, relaxed": 1.66}, "(0/−1)": {"r²SCAN": 0.92, "HSE06": 1.96, "DD-PBE0": 2.48, "HISS": 2.26, "HSE06, relaxed": 1.98}, "(−1/−2)": {"r²SCAN": 0.46, "HSE06": 1.32, "DD-PBE0": 1.94, "HISS": 2.02, "HSE06, relaxed": 1.35}}, "correlation_energy_U,_the_second_electron's_level_less_the_first's_eV": {"r²SCAN": -0.46, "HSE06": -0.64, "DD-PBE0": -0.54, "HISS": -0.25, "HSE06, relaxed": -0.63}, "stablest_of_these_charges_at_the_conduction_edge,_before_any_hop": {"r²SCAN": "−2", "HSE06": "−2", "DD-PBE0": "−2", "HISS": "−2", "HSE06, relaxed": "−2"}, "those_methods_agree_on_it": true, "notes": ["At charge 0, this is the form into which it settled while its hops were searched, 0.12 eV under the first search's lowest in r²SCAN."], "note_on_the_runs": "A run of rough relaxations has up to four, with the time of all and the steps of the longest.", "run_times": ["rough r²SCAN relaxations of a search, in our DFT code, 37 runs (174 to 175 atoms): 178 to 1,077 s each on 4 vCPUs (AMD EPYC, AMD EPYC 9755, Intel Xeon).", "relaxations with a learned potential, and not DFT, 2 runs (175 atoms): 9 s each on one shared H100.", "r²SCAN relaxation and single point, in our DFT code, 7 runs (174 to 175 atoms): 236 to 756 s each on 8 vCPUs (AMD EPYC, AMD EPYC 9755, Intel Xeon).", "single points in HSE06, DD-PBE0, HISS, with the search for lower states, in our DFT code, 5 runs (175 atoms): 39 to 133 s each on one H100.", "HSE06 relaxation and single point, in our DFT code, 7 runs (175 atoms): 22 to 90 s each on one H100.", "r²SCAN force constants by finite differences, in our DFT code, 4 runs (174 to 175 atoms): 239 to 738 s each on 8 vCPUs (AMD EPYC, Intel Xeon).", "the molecule O₂ in each method, in our DFT code (2 atoms): 42 s on one H200.", "rough r²SCAN relaxations of a search, in our DFT code (174 atoms): 9 s on one H200.", "r²SCAN relaxation and single point, in our DFT code (174 atoms): 19 s on one H200.", "single points in HSE06, DD-PBE0, HISS, with the search for lower states, in our DFT code (174 atoms): 41 s on one H200.", "HSE06 relaxation and single point, in our DFT code (174 atoms): 30 s on one H200.", "single points in r²SCAN, HSE06, DD-PBE0, HISS, with the search for lower states, in our DFT code (174 atoms): 136 s on one H200.", "single points in HSE06, with the search for lower states, in our DFT code (174 atoms): 39 s on one H200."]}